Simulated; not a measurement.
{"series": "Core levels after adsorption of ammonia and the primary amines, RNH2, on bare monoclinic ZrO₂(-111)", "what_changes": "the group R", "about": "These values are gathered from the members' own records, and the series may have further members that aren't given here. A pair of members is compared in the methods that have both. The methods disagree on it if two put it in opposite orders, each by more than any stated margin, and it's otherwise too close to tell if one is within that margin. Signs are counted likewise. A percentage is null where the mean size is within the margin. Agreement between methods doesn't show that they're right.", "quantities": [{"quantity": "N 1s binding energy from the clean face's vacuum level, in eV", "methods_and_checks": ["Plane-wave PAW DFT in VASP 6.6.1, as the difference of total energies with and without a core hole, corrected on a surface for the hole's periodic images. Each functional takes the same structure, which r²SCAN+rVV10 in our DFT code relaxed, mostly from a learned potential's proposal. Each element's binding energies are tied to one measured line, so the functionals' agreement on their size shows little, and it's their changes between members that test them. The runs have a frozen core, and on our test molecules r²SCAN's 2p shifts of Al, Si, P and S were on average 6 to 7% larger than all-electron PySCF's, by up to 0.6 eV, and some metals' were off by as large a share or more. A small shift whose initial- and final-state parts nearly cancel can be off by a larger one. A member with unlike atoms of an element gives the sort that its note names. Unless the quantity names an element, that atom can be of another element from one member to the next, as the one that binds comes first. Outside metals each face has its own zero, its vacuum level, so a change of binding energy between faces includes that of their potentials, and spectra wouldn't show it as it stands. Members can differ in their site and coverage, and their own records have the known errors."], "members": [{"member": "NH3", "note": "1s of N in NH3, bonded to 3 H, and to Zr of the surface; its sort is unchecked against measurements", "r²SCAN": 405.48, "HSE06": 405.54, "PBEsol": 405.42}, {"member": "aniline", "note": "1s of N in aniline, bonded to 2 H and C, and to Zr of the surface; its sort is unchecked against measurements", "r²SCAN": 405.29, "HSE06": 405.35, "PBEsol": 405.27}], "agreement": {"margin": 0.1, "all methods": {"on_each_member's_sign": {"agree": 2, "disagree": 0}, "on_each_pair's_order": {"agree": 1, "disagree": 0}}, "HSE06 against r²SCAN": {"on_each_member's_sign": {"agree": 2, "disagree": 0}, "on_each_pair's_order": {"agree": 1, "disagree": 0}, "mean_difference": 0.06, "mean_absolute_difference_as_percent_of_the_mean_size": 0.0, "mean_absolute_difference_in_changes_between_members_as_percent_of_their_mean_size": 0.0}, "PBEsol against r²SCAN": {"on_each_member's_sign": {"agree": 2, "disagree": 0}, "on_each_pair's_order": {"agree": 1, "disagree": 0}, "mean_difference": -0.04, "mean_absolute_difference_as_percent_of_the_mean_size": 0.0, "mean_absolute_difference_in_changes_between_members_as_percent_of_their_mean_size": 21.1}}}, {"quantity": "shift of the named atom's line from the free molecule's, in eV", "methods_and_checks": ["Plane-wave PAW DFT in VASP 6.6.1, as the difference of total energies with and without a core hole, corrected on a surface for the hole's periodic images. Each functional takes the same structure, which r²SCAN+rVV10 in our DFT code relaxed, mostly from a learned potential's proposal. Each element's binding energies are tied to one measured line, so the functionals' agreement on their size shows little, and it's their changes between members that test them. The runs have a frozen core, and on our test molecules r²SCAN's 2p shifts of Al, Si, P and S were on average 6 to 7% larger than all-electron PySCF's, by up to 0.6 eV, and some metals' were off by as large a share or more. A small shift whose initial- and final-state parts nearly cancel can be off by a larger one. A member with unlike atoms of an element gives the sort that its note names. Unless the quantity names an element, that atom can be of another element from one member to the next, as the one that binds comes first. Outside metals each face has its own zero, its vacuum level, so a change of binding energy between faces includes that of their potentials, and spectra wouldn't show it as it stands. Members can differ in their site and coverage, and their own records have the known errors."], "members": [{"member": "NH3", "note": "1s of N in NH3, bonded to 3 H, and to Zr of the surface; counted from free NH3's N bonded to 3 H; its sort is unchecked against measurements", "r²SCAN": -0.04, "HSE06": 0.02, "PBEsol": -0.1}, {"member": "aniline", "note": "1s of N in aniline, bonded to 2 H and C, and to Zr of the surface; counted from free aniline's N bonded to 2 H and C; its sort is unchecked against measurements", "r²SCAN": 0.0, "HSE06": 0.07, "PBEsol": -0.04}], "agreement": {"margin": 0.1, "all methods": {"on_each_member's_sign": {"agree": 0, "disagree": 0, "too_close_to_tell": 2}, "on_each_pair's_order": {"agree": 0, "disagree": 0, "too_close_to_tell": 1}}, "HSE06 against r²SCAN": {"on_each_member's_sign": {"agree": 0, "disagree": 0, "too_close_to_tell": 2}, "on_each_pair's_order": {"agree": 0, "disagree": 0, "too_close_to_tell": 1}, "mean_difference": 0.065, "mean_absolute_difference_as_percent_of_the_mean_size": null, "mean_absolute_difference_in_changes_between_members_as_percent_of_their_mean_size": null}, "PBEsol against r²SCAN": {"on_each_member's_sign": {"agree": 0, "disagree": 0, "too_close_to_tell": 2}, "on_each_pair's_order": {"agree": 0, "disagree": 0, "too_close_to_tell": 1}, "mean_difference": -0.05, "mean_absolute_difference_as_percent_of_the_mean_size": null, "mean_absolute_difference_in_changes_between_members_as_percent_of_their_mean_size": null}}}, {"quantity": "shift from the substrate's own line, of a surface atom that the species has changed, in eV", "methods_and_checks": ["Plane-wave PAW DFT in VASP 6.6.1, as the difference of total energies with and without a core hole, corrected on a surface for the hole's periodic images. Each functional takes the same structure, which r²SCAN+rVV10 in our DFT code relaxed, mostly from a learned potential's proposal. Each element's binding energies are tied to one measured line, so the functionals' agreement on their size shows little, and it's their changes between members that test them. The runs have a frozen core, and on our test molecules r²SCAN's 2p shifts of Al, Si, P and S were on average 6 to 7% larger than all-electron PySCF's, by up to 0.6 eV, and some metals' were off by as large a share or more. A small shift whose initial- and final-state parts nearly cancel can be off by a larger one. A member with unlike atoms of an element gives the sort that its note names. Unless the quantity names an element, that atom can be of another element from one member to the next, as the one that binds comes first. Outside metals each face has its own zero, its vacuum level, so a change of binding energy between faces includes that of their potentials, and spectra wouldn't show it as it stands. Members can differ in their site and coverage, and their own records have the known errors."], "members": [{"member": "NH3", "note": "3d5/2 of surface Zr bonded to 6 O, and to N of the species; its sort is unchecked against measurements", "r²SCAN": 0.19, "HSE06": 0.2, "PBEsol": 0.16}, {"member": "aniline", "note": "3d5/2 of surface Zr bonded to 6 O, and to N of the species; its sort is unchecked against measurements", "r²SCAN": 0.09, "HSE06": 0.1, "PBEsol": 0.07}], "agreement": {"margin": 0.1, "all methods": {"on_each_member's_sign": {"agree": 1, "disagree": 0, "too_close_to_tell": 1}, "on_each_pair's_order": {"agree": 0, "disagree": 0, "too_close_to_tell": 1}}, "HSE06 against r²SCAN": {"on_each_member's_sign": {"agree": 1, "disagree": 0, "too_close_to_tell": 1}, "on_each_pair's_order": {"agree": 0, "disagree": 0, "too_close_to_tell": 1}, "mean_difference": 0.01, "mean_absolute_difference_as_percent_of_the_mean_size": 7.1, "mean_absolute_difference_in_changes_between_members_as_percent_of_their_mean_size": null}, "PBEsol against r²SCAN": {"on_each_member's_sign": {"agree": 1, "disagree": 0, "too_close_to_tell": 1}, "on_each_pair's_order": {"agree": 0, "disagree": 0, "too_close_to_tell": 1}, "mean_difference": -0.025, "mean_absolute_difference_as_percent_of_the_mean_size": 17.9, "mean_absolute_difference_in_changes_between_members_as_percent_of_their_mean_size": null}}}]}